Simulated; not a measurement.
{"formula": "La5Ti2O12", "space_group": "C2/m", "property": "relaxed structure and formation energy", "method": {"name": "r²SCAN", "program": "dft", "known_error": "On oxides and halides in our tests, it missed measured formation enthalpies by 0.07 eV per atom and volumes by 1% on average. Its competing phases and elements may have used any of our builds. Put on one zero, their energies agreed within 0.13 meV per atom in nine of ten, but about one magnetic run in fifty ended in another state."}, "notes": ["A learned potential took the relaxation's first steps, and DFT finished it. No distortion of lower symmetry was looked for, except any that an order of spins or orbitals brings, so the crystal may be unstable against one.", "The hull is built from a list of measured and predicted phases of these elements, in the same method. Most of those were relaxed by a learned potential and then loosely by DFT, which in a few left the potential's cell as it was.", "In our tests the cohesive energies of 22 transition metals missed by 0.4 eV per atom on average, and a compound carries its elements' errors in proportion.", "The states at the Fermi level are averaged over about 0.1 eV.", "A label such as La1 counts that element's sites, in the structure's order.", "The formation energy is relative to double hcp La, ω-Ti (lower in r²SCAN than its usual form) and O₂ molecules.", "Our list of phases has no other structure of this formula, so none was compared.", "r²SCAN can give a metal moments that are too large, or that the real one lacks, and can choose the wrong order."], "caution": "Some of these results are doubtful; see the notes after them.", "structure": {"cell": {"a": 12.854, "b": 6.072, "c": 7.732, "beta": 107.27}, "sites": [["La", "2a", 0, 0, 0], ["La", "4i", 0.3054, 0, 0.6607], ["La", "4i", 0.3105, 0, 0.1463], ["Ti", "4h", 0, 0.2366, 0.5], ["O", "4i", 0.0016, 0, 0.6699], ["O", "4i", 0.4983, 0, 0.6699], ["O", "8j", 0.1554, 0.2481, 0.0789], ["O", "8j", 0.1567, 0.2635, 0.5775]], "relaxed_in": "r²SCAN", "before_relaxation": {"source": "a calculated one from the Alexandria database", "space_group": "C2/m", "cell": {"a": 12.906, "b": 6.092, "c": 7.762, "beta": 107.27}, "sites": [["La", "2a", 0, 0, 0], ["La", "4i", 0.3064, 0, 0.6615], ["La", "4i", 0.3103, 0, 0.1461], ["Ti", "4h", 0, 0.2385, 0.5], ["O", "4i", 0.001, 0, 0.671], ["O", "4i", 0.4984, 0, 0.6711], ["O", "8j", 0.1552, 0.2479, 0.0784], ["O", "8j", 0.1577, 0.2631, 0.5786]]}}, "values": {"formation_energy_eV_per_atom": -3.521, "energy_above_hull_meV_per_atom": 72, "cohesive_energy_eV_per_atom": 6.84, "band_gap_eV": 0.0, "states_at_fermi_level_per_eV_per_atom": 0.42, "unenhanced_sommerfeld_coefficient_mJ_per_K2_per_mol_of_atoms": 0.99, "density_g_per_cm3": 5.66, "volume_Å3_per_atom": 15.17, "magnetic_order": "ferromagnetic", "kind_of_order_is_decided_in_this_method": false, "net_moment_μB_per_formula_unit": 1.0, "dimensions_of_bonding": 3, "is_polar": false, "nearest_neighbours_Å": {"Ti–O": 1.93, "La–O": 2.43}, "neighbours": {"La1": "6 O (4 at 2.43 and 2 at 2.56 Å) [LaO₆ octahedron, angles 77 to 103°]", "La2 and La3": "7 O at 2.43 to 2.50 Å", "Ti": "6 O (2 at 1.93, 2 at 1.94 and 2 at 2.07 Å) [TiO₆ octahedron, angles 79 to 98°]", "O1": "2 Ti at 1.94 Å (95° apart) and 1 La at 2.56 Å", "O2": "2 Ti at 2.07 Å (101° apart) and 2 La at 2.45 and 2.46 Å", "O3": "4 La (2 at 2.43, 1 at 2.45 and 1 at 2.46 Å)", "O4": "1 Ti at 1.93 Å and 3 La (1 at 2.43 and 2 at 2.50 Å)"}, "shortest_distances_of_other_pairs_Å": {"Ti–Ti": 2.87, "La–Ti": 3.47, "La–La": 3.74}, "lowest_mixture_of_other_formulas": [{"formula": "La2TiO5", "space_group": "Pnma", "share_of_atoms": 0.842, "formation_energy_eV_per_atom": -3.678, "structure_is_from": "the Materials Project"}, {"formula": "La2O2(O2)", "space_group": "C2/m", "share_of_atoms": 0.158, "formation_energy_eV_per_atom": -3.141, "structure_is_by_analogy": true}], "energy_above_that_mixture_meV_per_atom": 72}, "notes_on_the_results": {"notes": ["Through its 6 O, La1 shares edges with 2 La, and corners with 8 La (La–O–La 121 to 123°) and 4 Ti. Through its 7 O, La2 shares edges with 6 La and 2 Ti, and corners with 3 La and 2 Ti. Through its 7 O, La3 shares edges with 7 La and 2 Ti, and corners with 3 La. Through its 6 O, Ti shares edges with 4 La and 2 Ti, and corners with 4 La.", "The magnetic order is undecided, since the lowest states are too close to rank with confidence.", "The crystal's carriers and moments are those of holes in its anions' p bands. A functional without exact exchange spreads such holes too far, and so can a hybrid on the same symmetric structure. A real crystal would probably trap them, on single anions or in bonds between two, and not be a magnetic metal."]}, "run_times": {"relaxation_and_ground_state": ["The learned potential PET-MAD, first guess at the structure, which DFT may not use (19 atoms): 16 s on 4 vCPUs (AMD EPYC).", "r²SCAN single point (19 atoms, 36 k-points, spin-polarised): 18 s on 4 vCPUs (AMD EPYC).", "r²SCAN single point, 11 runs: from 7 s (19 atoms, 120 k-points, light settings) to 33 s (38 atoms, 60 k-points, spin-polarised, light settings) on 16 vCPUs (AMD EPYC), summing to 3.7 min.", "r²SCAN relaxation, 2 runs (19 atoms): 30 s (144 k-points, spin-polarised, 6 steps) and 30 s (360 k-points, 5 steps) on 16 vCPUs (AMD EPYC).", "r²SCAN single point with band energies, 2 runs (19 atoms, 360 k-points, spin-polarised): 29 s (bands at 24 k-points) and 92 s (bands at 238 k-points) on 16 vCPUs (AMD EPYC).", "Together these used 1.8 vCPU-hours."]}}